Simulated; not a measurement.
{"formula": "AuInP2", "space_group": "C2/m", "property": "relaxed structure and formation energy", "method": {"name": "r²SCAN", "program": "dft", "known_error": "On compounds other than oxides and halides in our tests, it missed measured formation enthalpies by 0.06 eV per atom and volumes by 1.6% on average. Its competing phases and elements may have used any of our builds. Put on one zero, their energies agreed within 0.13 meV per atom in nine of ten, but about one magnetic run in fifty ended in another state."}, "notes": ["A learned potential took the relaxation's first steps, and DFT finished it. No distortion of lower symmetry was looked for, except any that an order of spins or orbitals brings, so the crystal may be unstable against one.", "The values with spin–orbit coupling rest on a further run, with no atom moved. All the others leave it out.", "The hull is built from a list of measured and predicted phases of these elements, in the same method. Most of those were relaxed by a learned potential and then loosely by DFT, which in a few left the potential's cell as it was.", "In our tests the cohesive energies of 22 transition metals missed by 0.4 eV per atom on average, and a compound carries its elements' errors in proportion.", "The states at the Fermi level are averaged over about 0.1 eV.", "Our list of phases has no other structure of this formula, so none was compared."], "values": {"formation_energy_eV_per_atom": -0.184, "energy_above_hull_meV_per_atom": 84, "cohesive_energy_eV_per_atom": 3.33, "band_gap_eV": 0.0, "states_at_fermi_level_per_eV_per_atom": 0.2, "unenhanced_sommerfeld_coefficient_mJ_per_K2_per_mol_of_atoms": 0.46, "density_g_per_cm3": 7.54, "volume_Å3_per_atom": 20.57, "magnetic_order": "none", "formation_energy_with_spin_orbit_eV_per_atom": -0.192, "band_gap_with_spin_orbit_eV": 0.0, "states_at_fermi_level_with_spin_orbit_per_eV_per_atom": 0.2, "dimensions_of_bonding": 3, "is_polar": false, "nearest_neighbours_Å": {"P–P": 2.22, "Au–P": 2.43, "In–P": 2.85}, "neighbours": {"Au": "2 P at 2.43 Å (180° apart) and 4 In at 2.93 Å", "In": "2 P at 2.85 Å, 4 Au at 2.93 Å and 2 In at 3.29 Å", "P": "2 P at 2.22 Å, 1 Au at 2.43 Å and 1 In at 2.85 Å"}, "shortest_distances_of_other_pairs_Å": {"Au–Au": 3.29}, "lowest_mixture_of_other_formulas": [{"formula": "AuP", "space_group": "Imma", "share_of_atoms": 0.5, "formation_energy_eV_per_atom": -0.157, "structure_is_from": "Alexandria"}, {"formula": "InP", "space_group": "F-43m", "share_of_atoms": 0.5, "formation_energy_eV_per_atom": -0.378, "structure_is_from": "the Materials Project"}], "energy_above_that_mixture_meV_per_atom": 84}, "structure": {"cell": {"a": 11.073, "b": 3.288, "c": 4.842, "beta": 111}, "sites": [["Au", "2a", 0, 0, 0], ["In", "2d", 0, 0.5, 0.5], ["P", "4i", 0.2332, 0, 0.1359]], "relaxed_in": "r²SCAN", "before_relaxation": {"source": "a calculated one from the Alexandria database", "space_group": "C2/m", "cell": {"a": 11.17, "b": 3.288, "c": 4.985, "beta": 111.25}, "sites": [["Au", "2a", 0, 0, 0], ["In", "2d", 0, 0.5, 0.5], ["P", "4i", 0.2333, 0, 0.1324]]}}, "notes_on_the_results": {"notes": ["The formation energy is relative to fcc Au, tetragonal In and black P (measured enthalpies usually start from red P or else from white P, which lies higher).", "No moments survive from a start with parallel spins.", "Its electrons could fill whole bands, but these overlap the next by at least 1.83 eV."]}, "run_times": {"relaxation_and_ground_state": ["The learned potential PET-MAD, first guess at the structure, which DFT may not use (4 atoms): 11 s on 4 vCPUs (Intel Xeon).", "r²SCAN single point, 3 runs (4 atoms): from 6 s (135 k-points, spin-polarised) to 13 s (432 k-points, spin-polarised, light settings) on 4 vCPUs (AMD EPYC), summing to 27 s.", "r²SCAN relaxation (4 atoms, 450 k-points, 6 steps): 14 s on 4 vCPUs (AMD EPYC).", "r²SCAN relaxation (4 atoms, 2,880 k-points, 6 steps): 24 s on 16 vCPUs (AMD EPYC).", "r²SCAN single point with band energies (4 atoms, 560 k-points, bands at 761 k-points): 8 s on 16 vCPUs (AMD EPYC).", "r²SCAN single point with density of states (4 atoms, 1,944 k-points): 12 s on 16 vCPUs (AMD EPYC).", "r²SCAN+SOC single point with density of states (4 atoms, 1,944 k-points): 33 s on 16 vCPUs (AMD EPYC).", "Together these used 24 vCPU-minutes."]}}